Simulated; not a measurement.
{"formula": "ThPtSn", "space_group": "F-43m", "property": "Raman spectrum", "method": {"name": "harmonic modes at Γ, from force constants, Born charges and Raman tensors by perturbation theory in r²SCAN, with Placzek's formula for a powder's areas at 532 nm and 300 K, off resonance", "program": "The DFT code, with our own scripts for the modes, their symmetries and their areas", "known_error": "In our tests on 40 insulators, half of 110 measured Raman lines were met within 1.4%, and nine in ten within 7%; the line of largest area was the one that is measured strongest in 8 of 10 crystals (whose spectra we took from memory), and no efficiency was set against a measured one."}, "notes": ["Strongest means of largest area. Widths aren't calculated, and a narrow line may stand taller.", "Polar modes are given at their transverse frequencies, with only the Raman area that is scattered within about 15 cm⁻¹ of those. Their longitudinal and oblique waves scatter at other frequencies, and are left out of the lines, the total and the shares.", "The vibrations are calculated without spin–orbit coupling, which can shift them with such heavy atoms.", "Stability away from Γ wasn't calculated.", "The remaining notes are on the crystal's structure and ground state.", "In an intermetallic compound, boride, carbide or silicide of a transition metal, the gap in r²SCAN can be too wide as well as too narrow.", "With spin–orbit coupling a gap in r²SCAN is usually too narrow, so it needn't be nearer the real one than the gap without."], "caution": "Some of these results are doubtful; see the notes after them.", "values": {"lines_allowed_by_symmetry": 2, "strongest_line_cm-1": 108, "strongest_line_percent_of_area": 99, "strongest_line_efficiency_1e-9_per_cm_per_sr": 39000, "total_efficiency_1e-9_per_cm_per_sr": 40000, "lines": [{"frequency_cm-1": 108, "symmetry": "T2", "area_percent_of_strongest": 100, "kinetic_energy_and_motion": "Pt 62%, Sn 23%"}, {"frequency_cm-1": 142, "symmetry": "T2", "area_percent_of_strongest": 1, "kinetic_energy_and_motion": "Sn 55%, Th 43%"}], "optical_modes_by_where_symmetry_allows_them": {"Raman and infrared": "2T2"}, "mean_electronic_permittivity": 21.94}, "structure": {"cell": {"a": 6.797}, "sites": [["Th", "4a", 0, 0, 0], ["Pt", "4c", 0.25, 0.25, 0.25], ["Sn", "4b", 0.5, 0.5, 0.5]], "relaxed_in": "r²SCAN", "starting_structure": "a calculated one from the Materials Project"}, "ground_state": {"method": "r²SCAN", "program": "dft", "energy_above_hull_meV_per_atom": 0, "magnetic_order": "none"}, "notes_on_the_results": {"notes": ["With a least direct gap of only 0.88 eV in r²SCAN, the Raman strengths are rough, and in our test a gap of 1.2 eV gave ZnO the wrong strongest line. They grow fast as a gap narrows, so any error in the gap shows in them, and a laser of 2.33 eV that is near the real gap, or above it, gives other strengths, by resonance."]}, "run_times": {"this_property": ["r²SCAN DFPT Γ-point phonons, permittivity and Born charges with their ground state (3 atoms, 7×7×7 k-mesh, 12×12×12 k-mesh for the density and further k-points of its own for the field's response): 46 s on 4 vCPUs (AMD EPYC).", "r²SCAN DFPT Raman tensors and χ⁽²⁾ with their ground state (3 atoms, 5×5×5 k-mesh, 11×11×11 k-mesh for the density and further k-points of its own for the field's response): 81 s on 16 vCPUs (AMD EPYC).", "Together these used 25 vCPU-minutes."]}}